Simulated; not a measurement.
{"formula": "AgCu2PS4", "space_group": "Pmn2_1", "property": "point defect", "of": {"defect": "As on S's site", "site": ["S", "4b", 0.2204, 0.6624, 0.6334]}, "method": {"name": "HSE06 supercell at one k-point, with the atoms held where r²SCAN left them after a search in PBEsol, and corrected for its size", "program": "VASP 6.6.1, with our DFT code for the band gap and the permittivities, and pydefect 0.10.1 for the correction", "known_error": "Only two deep acceptors' levels were checked, which were 0.06 and 0.13 eV deeper than measured."}, "notes": ["Only the nearest neighbours are listed, so longer bonds may be left out.", "The remaining notes are on the crystal's structure and ground state.", "r²SCAN puts Cu's and Ag's filled d levels too high, so such a compound's gap is typically 0.6 to 1.1 eV too narrow, and can close."], "caution": "Some of these results are doubtful; see the notes after them.", "values": {"host_band_gap_eV": 2.42, "stable_charges": [0, -1], "further_charges_may_be_stable": true, "transition_levels": [{"charges": "0/-1", "above_valence_band_eV": 0.86, "below_conduction_band_eV": 1.57}]}, "structure": {"cell": {"a": 7.634, "b": 6.267, "c": 6.176}, "sites": [["Ag", "2a", 0, 0.1481, 0], ["Cu", "4b", 0.2486, 0.3189, 0.501], ["P", "2a", 0, 0.813, 0.5087], ["S", "2a", 0, 0.1344, 0.5936], ["S", "2a", 0, 0.7789, 0.1741], ["S", "4b", 0.2204, 0.6624, 0.6334]], "relaxed_in": "r²SCAN", "starting_structure": "a calculated one from the Materials Project"}, "ground_state": {"method": "r²SCAN", "program": "our DFT code", "energy_above_hull_meV_per_atom": 0, "magnetic_order": "none"}, "notes_on_the_results": {"notes": ["Charges from +3 to −1 were calculated, in a supercell of 64 atoms whose images lie 11.6 Å apart. There, at one mean-value k-point, away from Γ, VASP relaxed 14 defect structures with PBEsol, and then, with r²SCAN, the best at each charge that the defect held. A relaxation stops, often at its first step in the second functional, once it is predicted to gain under 4 meV more in the first or 8 meV in the second, and that gain is counted. One that runs out of steps may have up to 50 meV left. The size correction (after Kumagai and Oba) uses a static permittivity of 9.3 to 9.8 by axis. Of three sites it is on the one that is lowest at a charge of −1, by 0.07 and 0.10 eV in PBEsol. Its other charges were started only there, and on another site its levels may differ.", "VASP then ran HSE06 on three of the defect's structures and on the perfect cell, with the atoms held. Those are the states that were stable in r²SCAN or might become so, and the hybrid hasn't tested any other charge. The valence-band top is the perfect cell's highest level, moved by r²SCAN's step from its k-point to the true top, and the gap of 2.4 eV is HSE06's by our DFT code.", "A carrier is widely spread in the hybrid. In so small a cell its exchange with itself and the size correction then make its level too deep, so that isn't settled.", "A charge of +1 isn't counted, since its last carriers are probably the band's own, which only so small a cell holds near the defect.", "As the Fermi level rises through the gap, the defect's charge seems to go from +1 to 0, then −1. (+1/0) isn't settled, and came out 0.01 eV above the valence-band top and 2.41 eV below the conduction-band bottom. (0/−1) lies 0.86 eV above the valence-band top and 1.57 eV below the conduction-band bottom.", "Counting from the valence-band top, the study from r²SCAN's energies, in the same gap, has (0/−1) at 1.07 eV. Not all of that study's levels are settled.", "At a charge of −1, it has 1 P at 2.20 Å, 2 Cu at 2.33 Å and 1 Ag at 2.50 Å, where S had 1 P at 2.08 Å, 2 Cu at 2.29 to 2.31 Å and 1 Ag at 2.58 Å. At a charge of 0, with one unpaired electron and 45% of the atoms' spin on one As and one Cu, it has 1 P at 2.24 Å, 2 Cu at 2.30 to 2.36 Å and 1 Ag at 2.58 Å, where S had 1 P at 2.08 Å, 2 Cu at 2.29 to 2.31 Å and 1 Ag at 2.58 Å. At a charge of +1, it has 1 P at 2.25 Å, 2 Cu at 2.29 to 2.35 Å and 1 Ag at 2.61 Å, where S had 1 P at 2.08 Å, 2 Cu at 2.29 to 2.31 Å and 1 Ag at 2.58 Å.", "At a charge of +1 a carrier has a wide orbital, which in so small a cell gains up to 0.11 eV too much by exchange with itself, so it may be bound that much less.", "HSE06 often makes so wide a gap too narrow, by a few tenths of an eV or, in the widest, by over 2 eV, so levels may lie further from one edge or both than is given, and one just inside the true gap may be missed."]}, "run_times": {"this_property": ["Our DFT code, r²SCAN single point (16 atoms, 36 k-points): 14 s on 4 vCPUs (AMD EPYC).", "Our DFT code, HSE06 single point with band energies (16 atoms, 36 k-points, bands at 4 k-points): 96 s on 16 vCPUs (AMD EPYC).", "Our DFT code, r²SCAN single point with band energies (16 atoms, 64 k-points, bands at 4 k-points): 18 s on 4 vCPUs (AMD EPYC).", "Our DFT code, r²SCAN DFPT Γ-point phonons, permittivity and Born charges with their ground state (16 atoms, 54 k-points, 54-point k-mesh for the density and further k-points of its own for the field's response): 81 s on 16 vCPUs (AMD EPYC).", "pydefect, finite-size charge corrections, 16 runs: 2 to 3 s each on 4 vCPUs, summing to 33 s.", "Its runs, timed or not, include those on the perfect crystal, and the semilocal search for the defect's structures."]}}